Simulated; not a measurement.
{"material": "amorphous Co₅₅B₂₂Hf₁₈Sc₅", "nominal_atomic_percent": {"B": 22.0, "Co": 55.0, "Hf": 18.0, "Sc": 5.0}, "how_its_cells_were_made": "The learned potential PET-OMat-S 1.0 cooled 4 melts of about 100 atoms (starting temperature 3800 to 4300 K) at 110 to 120 K/ps, with its pressure corrected to DFT's, to 45% of their starting temperature, and then to 300 K in a few ps. VASP, in r²SCAN at one k-point, with collinear spin from a ferromagnetic start, then relaxed each glass's atoms and volume at 0 K. So fast a quench leaves more disorder than a real glass has, and the composition may really crystallise or unmix.", "cell": "Number 4 of 4. One cell's values scatter about the glass's.", "atoms_in_the_cell": {"B": 22, "Co": 55, "Hf": 18, "Sc": 5}, "structure": {"method": "A learned potential's quench, relaxed in r²SCAN by VASP.", "cubic_cell_side_angstrom": 10.565, "positions_angstrom": {"B": [[2.45, 7.55, 7.05], [0.13, 6.42, 4.3], [10.26, 10.06, 9.52], [2.29, 7.71, 0.2], [7.76, 8.4, 0.18], [3.63, 2.53, 6.15], [3.06, 4.2, 5.61], [3.5, 7.85, 4.15], [4.6, 10.4, 6.8], [2.48, 0.42, 10.34], [0.91, 3.39, 4.01], [10.34, 2.86, 2.74], [6.35, 6.78, 7.5], [0.17, 10.13, 4.88], [3.77, 5.41, 8.69], [2.31, 4.55, 8.87], [5.22, 9.36, 10.3], [10.04, 9.29, 6.3], [9.59, 4.72, 6.91], [10.47, 2.67, 9.3], [4.25, 0.3, 10.36], [6.36, 5.81, 1.78]], "Co": [[6.24, 4.21, 0.45], [4.3, 7.04, 7.87], [9.06, 1.17, 9.33], [3.54, 8.8, 5.95], [5.95, 5.32, 8.8], [7.89, 1.36, 6.87], [4.19, 9.2, 2.99], [1.77, 3.03, 2.19], [2.06, 6.79, 9.01], [10.27, 3.57, 0.76], [0.54, 1.35, 4.04], [2.45, 5.5, 7.04], [8.82, 0.11, 5.05], [3.55, 9.09, 0.8], [5.7, 8.65, 7.03], [6.27, 2.17, 2.54], [0.79, 4.84, 5.38], [1.21, 9.44, 0.09], [4.98, 3.59, 4.88], [7.02, 10.34, 10.52], [10.15, 9.93, 2.81], [4.07, 3.99, 10.01], [2.39, 5.05, 3.61], [2.64, 2.58, 4.48], [0.27, 4.91, 8.73], [9.28, 2.96, 7.73], [7.87, 1.86, 0.7], [1.87, 9.3, 4.23], [9.17, 9.72, 0.66], [5.52, 6.97, 3.16], [3.24, 2.07, 0.77], [0.62, 9.14, 8.01], [6.36, 8.0, 9.23], [6.65, 5.11, 4.06], [8.96, 5.61, 5.03], [5.65, 10.55, 8.56], [8.89, 1.5, 2.78], [6.07, 8.36, 1.31], [0.04, 4.92, 2.98], [4.38, 4.01, 7.33], [1.13, 0.81, 8.81], [5.47, 2.02, 0.36], [7.39, 6.43, 0.18], [8.28, 6.35, 7.9], [5.43, 1.75, 6.61], [1.99, 7.0, 5.03], [10.24, 0.69, 6.88], [6.6, 10.37, 5.88], [1.73, 3.02, 9.94], [9.8, 5.75, 1.03], [7.05, 1.96, 4.69], [10.06, 8.24, 4.57], [5.17, 0.18, 1.63], [3.3, 6.87, 2.33], [5.6, 8.68, 4.63]], "Hf": [[1.24, 3.07, 7.11], [4.65, 0.93, 4.33], [2.17, 0.38, 6.15], [0.07, 6.93, 6.85], [4.47, 4.17, 2.35], [8.49, 4.41, 9.64], [7.04, 4.35, 6.57], [0.22, 1.18, 0.74], [0.97, 7.8, 2.3], [4.58, 6.16, 5.52], [4.57, 6.66, 0.08], [1.81, 5.24, 0.7], [8.3, 9.55, 8.18], [8.13, 4.09, 2.32], [7.25, 10.1, 3.04], [7.74, 7.75, 5.63], [3.24, 9.23, 8.75], [9.37, 2.96, 5.07]], "Sc": [[10.06, 7.5, 9.9], [2.38, 0.31, 2.42], [3.64, 1.8, 8.56], [8.44, 7.23, 2.56], [6.57, 2.39, 8.8]]}}, "density": {"method": "The volume that VASP's r²SCAN gave after the learned potential's quench.", "known_error": "Against 31 measured amorphous metals it was 3% high on average, and its root-mean-square error in a change was 9%.", "g_per_cm3": 9.74}}